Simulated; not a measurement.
{"formula": "MgMnFeO4", "space_group": "P4_122", "property": "orbital make-up of the electronic states", "method": {"name": "r²SCAN+U (U = 1.7 eV on Mn and 2.5 eV on Fe), with Löwdin's projections of the states", "program": "our DFT code", "known_error": "In our tests on eleven compounds of Cr to Ni, VASP's U, which acts on other orbitals than our DFT code's, gave the d states 1 to 9 points more of the valence edge, in one made the lowest empty state another band's, and moved the d states' centre up by up to 0.4 eV and the anion's p down by up to 0.6 in the five where those were compared, while another choice of orbitals often changes a share by 10 to 60% of itself."}, "notes": ["Our DFT code projects the states on free atoms' orbitals, made orthogonal by Löwdin's method, and our own script averages over energy, so counts and shares are approximate.", "A shell's centre is the mean energy of the middle 80% of its filled states, over all its element's atoms, and its marks are the means around their 10% and 90% points. Its count includes its share of the bonds, so a formally empty shell has one too.", "What a shell has below the lowest energy that is counted, as in the 2s bands of N, O and F, is left out, so its count can be short.", "Energies are from the valence-band top, and states are counted down to −12 eV. A shell may have gaps between its marks, so its centre is a mean and needn't be a level. Weight in a distant band can pull a mark far out, and the centre too.", "The U lowers the filled states of the shell that it acts on and raises the empty ones, so these figures depend on its size.", "The shares of the highest filled and the lowest empty state are means over any states that are degenerate with them. Those within 0.3 eV can differ, since a flatter band nearby can outweigh that state.", "The rest of the states lies in shells that aren't named, such as most elements' outer s, or in no orbital, as between the atoms. Most metals' empty p shells aren't projected on, so their neighbours' counts and shares take in part of that weight.", "The remaining notes are on the crystal's structure and ground state.", "In our tests on oxides, the gap in r²SCAN with a U missed measured ones by 0.5 eV on average, and was about as often too wide as too narrow.", "r²SCAN+U can choose the wrong magnetic order, or give one to a crystal that really has none."], "caution": "The crystal's structure or ground state is in some doubt; see the notes after the results.", "values": {"filled_shells": {"Mn 3d": {"electrons_per_atom": 4.9, "centre_eV": -3.87, "lower_mark_eV": -6.1, "upper_mark_eV": -1.2}, "Fe 3d": {"electrons_per_atom": 5.7, "centre_eV": -6.09, "lower_mark_eV": -7.4, "upper_mark_eV": -2.3}, "O 2p": {"electrons_per_atom": 5.2, "centre_eV": -3.62, "lower_mark_eV": -6.2, "upper_mark_eV": -1.8}}, "shares_within_0.3_eV_of_the_valence_band_top_percent": {"O 2p": 43, "Mn 3d": 40, "Fe 3d": 12, "the rest": 5}, "shares_within_0.3_eV_of_the_conduction_band_bottom_percent": {"Mn 3d": 39, "Fe 3d": 35, "O 2p": 19, "the rest": 7}, "shares_of_the_highest_filled_state_percent": {"O 2p": 46, "Mn 3d": 36, "Fe 3d": 14, "the rest": 4}, "shares_of_the_lowest_empty_state_percent": {"Mn 3d": 44, "Fe 3d": 27, "O 2p": 18, "the rest": 12}, "other_spins_edge_below_the_valence_band_top_eV": 1.07, "other_spins_edge_above_the_conduction_band_bottom_eV": 2.13, "top_and_bottom_have_opposite_spins": false}, "structure": {"cell": {"a": 5.807, "c": 8.731}, "sites": [["Mg", "4a", 0, 0.2469, 0], ["Mn", "4b", 0.5, 0.2445, 0], ["Fe", "4c", 0.256, 0.256, 0.375], ["O", "8d", 0.013, 0.2607, 0.7546], ["O", "8d", 0.2614, 0.4807, 0.9971]], "relaxed_in": "r²SCAN+U (U = 1.7 eV on Mn and 2.5 eV on Fe)", "starting_structure": "a calculated one from the Open Quantum Materials Database"}, "ground_state": {"method": "r²SCAN+U", "program": "our DFT code", "energy_above_hull_meV_per_atom": 6, "magnetic_order": "ferrimagnetic"}, "notes_on_the_results": {"notes": ["The remaining notes are on the crystal's structure and ground state.", "The electrons with a U may settle in several states, and this is the lowest that a search found in this cell."]}, "run_times": {"this_property": ["Our DFT code, r²SCAN+U single point with density of states (28 atoms, 100 k-points, 700-point k-mesh for the density of states, spin-polarised): 90 s on 16 vCPUs (AMD EPYC)."]}}